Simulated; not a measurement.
{"formula": "Cd6FeO8", "space_group": "I4/mmm", "property": "effective masses", "method": {"name": "r²SCAN+U without spin–orbit coupling or phonons, as the bare bands' conductivity masses, averaged over each edge's carriers at 300 K", "program": "The DFT code and BoltzTraP2 26.3.1", "known_error": "We have no test on magnets, whose masses depend strongly on the functional and the U."}, "notes": ["A carrier's mass is the harmonic mean over directions.", "The distance to the next band is the least at one k-point, among the states within 0.1 eV of the edge.", "A density-of-states mass is that of one band with both spins which would hold as many carriers.", "The moments are held in their order, which a real crystal may have lost at 300 K. Another order, even of nearly the same energy, can halve or double a heavy mass.", "These masses can depend strongly on the U, and with the same U two codes differed by a quarter in one of our tests. Real carriers in such a crystal may hop as small polarons, which are left out.", "Coordinates of k are in the reciprocal axes of the conventional cell.", "The remaining notes are on the crystal's structure and ground state.", "In our tests on oxides, the gap in r²SCAN with a U missed measured ones by 0.5 eV on average, and was about as often too wide as too narrow.", "r²SCAN+U can choose the wrong magnetic order, or give one to a crystal that really has none.", "With a U, an order of the d orbitals can distort a crystal far more than it really does."], "caution": "Some of these results are doubtful; see the notes after them.", "values": {"electron_mass_mₑ": 1.5, "electron_masses_by_direction_mₑ": {"in the ab plane": 1.3, "along c": 2.2}, "electron_density_of_states_mass_mₑ": 1.3, "effective_density_of_conduction_states_at_300_K_per_cm3": 3.7e+19, "conduction_bottom_at": "zone-boundary point k = (0.5, 0.5, 0.5)", "distance_to_the_next_conduction_band_of_its_spin_eV": 3.16, "distance_to_the_conduction_bottom_of_the_other_spin_eV": 0.32, "hole_mass_mₑ": 0.99, "hole_masses_by_direction_mₑ": {"in the ab plane": 0.78, "along c": 2.2}, "hole_density_of_states_mass_mₑ": 1.1, "effective_density_of_valence_states_at_300_K_per_cm3": 2.9e+19, "valence_top_at": "Γ", "distance_to_the_next_valence_band_of_its_spin_eV": 0.0, "distance_to_the_valence_top_of_the_other_spin_eV": 0.09}, "structure": {"cell": {"a": 6.512, "c": 9.435}, "sites": [["Cd", "4c", 0, 0.5, 0], ["Cd", "8f", 0.25, 0.25, 0.25], ["Fe", "2a", 0, 0, 0], ["O", "4d", 0, 0.5, 0.25], ["O", "4e", 0, 0, 0.2268], ["O", "8h", 0.2071, 0.2071, 0]], "relaxed_in": "r²SCAN+U (U = 2.5 eV on Fe)", "starting_structure": "a calculated one, made by putting other elements into a structure from the Materials Project or the Crystallography Open Database and relaxing it with the learned potential PET-OMat"}, "ground_state": {"method": "r²SCAN+U", "program": "dft", "energy_above_hull_meV_per_atom": 47, "magnetic_order": "ferromagnetic"}, "notes_on_the_results": {"notes": ["Two bands of one spin meet at the valence top, to within 5 meV.", "The gap of these bands, 0.23 eV, is well under HSE06's, 1.21, but HSE06 can overstate the gaps of such compounds, so either may be the nearer.", "The real crystal may be a metal, without these band edges.", "The remaining notes are on the crystal's structure and ground state.", "The crystal's relaxation began in space group Fm-3m with 15 atoms in the primitive cell, and didn't keep that symmetry."]}, "run_times": {"this_property": ["r²SCAN+U single point with band energies, 5 runs (15 atoms, 200 k-points, spin-polarised): from 14 s (bands at 40 k-points) to 81 s (bands at 320 k-points) on 16 vCPUs (Intel Xeon), summing to 3.9 min.", "BoltzTraP2, band interpolation and Boltzmann transport (15 atoms, 9 bands, 442 irreducible k-points): 6 s on 4 vCPUs (Intel Xeon).", "Together these used 62 vCPU-minutes."]}}